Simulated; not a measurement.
{"formula": "ZrTa3C4", "space_group": "Pm-3m", "property": "phonon-limited electrical resistivity", "method": {"name": "Harmonic phonons and their coupling to the electrons by linear response in PBEsol, with spin–orbit coupling, and then the Boltzmann equation, whose result our own script scales to the converged plasma energy", "program": "dft", "known_error": "In our tests on 16 heavy metals it gave 0.6 to 1.3 times the measured resistivities, and typically 0.85 times."}, "notes": ["The mesh of phonons stands for a supercell 13 Å wide. The electrons' smearing of 0.4 eV, with which the phonons were calculated, can hide a weak charge-density wave. For the sums over the Fermi surface, the phonons and their coupling were interpolated onto a much denser mesh.", "The wire is a square one along an edge of the cubic cell, whose walls scatter every electron diffusely. Wires in other directions may differ: in our two tests on cubic metals, they gave up to 7% more in NiAl, and about twice as much in ReO₃.", "In our tests on 19 superconductors, which were without spin–orbit coupling, λ in PBEsol missed the value inferred from experiment by a factor of 1.4 on average.", "It's in PBEsol since we don't run r²SCAN's linear response with spin–orbit coupling."], "caution": "Some of these results are doubtful; see the notes after them.", "structure": {"cell": {"a": 4.517}, "sites": [["Zr", "1a", 0, 0, 0], ["Ta", "3c", 0, 0.5, 0.5], ["C", "1b", 0.5, 0.5, 0.5], ["C", "3d", 0.5, 0, 0]], "relaxed_in": "r²SCAN", "starting_structure": "a calculated one from the Alexandria database"}, "values": {"resistivity_300K_microohm_cm": 17, "resistivity_rise_300K_percent_per_K": 0.41, "resistivity_77K_microohm_cm": 2.4, "resistivity_of_8nm_wire_along_best_of_three_axes_300K_microohm_cm": 23, "current_weighted_mean_free_path_300K_nm": 5.3, "drude_lifetime_300K_fs": 5.8, "electronic_thermal_conductivity_by_wiedemann_franz_300K_W_per_m_K": 43, "plasma_energy_eV": 7.1, "root_mean_square_fermi_speed_1e6_m_per_s": 0.85, "states_of_both_spins_at_fermi_level_per_eV_per_atom": 0.3, "electron_phonon_coupling_lambda": 0.67, "transport_electron_phonon_coupling": 0.86, "phonon_energy_below_which_half_of_the_transport_coupling_lies_meV": 17, "phonon_energy_below_which_half_of_the_resistivity_at_77K_lies_meV": 14}, "ground_state": {"method": "r²SCAN", "program": "dft", "energy_above_hull_meV_per_atom": 25, "magnetic_order": "none"}, "notes_on_the_results": {"notes": ["The values aren't for the structure given, but for the one to which it relaxes again in PBEsol without spin–orbit coupling, where its volume is 1.8% smaller.", "In μΩ cm, the resistivity is 1207 times the transport coupling, λ_tr, over the square of the plasma energy in eV, times 0.86 for how fully 300 K excites the phonons, and times 0.94 for the rest: the current favours the states that scatter least, and the bands change within kT of the Fermi level. The rise with temperature and the value at 77 K are by Ziman's formula, which at 77 K lay 10 to 80% above the full Boltzmann equation in our tests.", "The mean free path isn't scaled to the converged plasma energy, and its convergence with the mesh for the Fermi surface wasn't checked. With an eighth of the points on the mesh for the Fermi surface, the resistivity comes out 3% lower, and the wire's differs by 3%. The full mesh's density of states is within 3% of the converged one. The phonons' own mesh wasn't refined. The phonons were calculated directly at none of the wavevectors that would double the primitive cell, so an instability there could be missed."]}, "run_times": {"this_property": ["PBEsol single point, 2 runs (8 atoms): 4 s (5×5×5 k-mesh) and 9 s (11×11×11 k-mesh) on 4 vCPUs (Intel Xeon).", "PBEsol relaxation (8 atoms, 500 k-points, 5 steps): 7 s on 4 vCPUs (Intel Xeon).", "PBEsol+SOC DFPT electron–phonon coupling with its ground state, Boltzmann resistivity and Eliashberg equations (8 atoms, 6×6×6 k-mesh, 3×3×3 q-mesh, 18×18×18 fine k- and q-mesh): 11 min on 60 vCPUs (Intel Xeon).", "Together these used 11 vCPU-hours."]}}